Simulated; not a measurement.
{"formula": "CsIn4Br5", "space_group": "I4/mmm", "property": "relaxed structure and formation energy", "method": {"name": "r²SCAN+rVV10", "program": "dft"}, "notes": ["A learned potential took the relaxation's first steps, and DFT finished it. No distortion of lower symmetry was looked for, except any that an order of spins or orbitals brings, so the crystal may be unstable against one.", "The hull is built from a list of measured and predicted phases of these elements, in the same method. Most of those were relaxed by a learned potential and then loosely by DFT, which in a few left the potential's cell as it was.", "A label such as In1 counts that element's sites, in the structure's order.", "The formation energy is relative to bcc Cs, fcc In and solid Br₂.", "The gap of a halide in r²SCAN+rVV10 is typically 25 to 35% too narrow, by our tests."], "structure": {"cell": {"a": 4.75, "c": 33.463}, "sites": [["Cs", "2a", 0, 0, 0], ["In", "4e", 0, 0, 0.2016], ["In", "4e", 0, 0, 0.3975], ["Br", "2b", 0, 0, 0.5], ["Br", "4e", 0, 0, 0.1092], ["Br", "4e", 0, 0, 0.3056]], "relaxed_in": "r²SCAN+rVV10", "before_relaxation": {"source": "a calculated one, made by putting other elements into a structure from the Materials Project or the Crystallography Open Database and relaxing it with the learned potential PET-OMat", "space_group": "I4/mmm", "cell": {"a": 4.857, "c": 34.411}, "sites": [["Cs", "2a", 0, 0, 0], ["In", "4e", 0, 0, 0.2007], ["In", "4e", 0, 0, 0.3959], ["Br", "2b", 0, 0, 0.5], ["Br", "4e", 0, 0, 0.1083], ["Br", "4e", 0, 0, 0.3035]]}}, "values": {"formation_energy_eV_per_atom": -0.919, "energy_above_hull_meV_per_atom": 95, "cohesive_energy_eV_per_atom": 2.8, "band_gap_eV": 1.8, "gap_is_direct": false, "least_direct_gap_eV": 1.82, "density_g_per_cm3": 4.36, "volume_Å3_per_atom": 37.75, "magnetic_order": "none", "dimensions_of_bonding": 3, "is_polar": false, "nearest_neighbours_Å": {"In–Br": 3.07, "Cs–Br": 3.36}, "neighbours": {"Cs": "6 Br (4 at 3.36 and 2 at 3.65 Å) [CsBr₆ octahedron]", "In1": "6 Br (1 at 3.09, 4 at 3.37 and 1 at 3.48 Å) [InBr₆ octahedron, uneven bonds, angles 86 to 94°]", "In2": "6 Br (1 at 3.07, 4 at 3.37 and 1 at 3.43 Å) [InBr₆ octahedron, uneven bonds, angles 86 to 94°]", "Br1": "4 Cs at 3.36 Å and 2 In at 3.43 Å", "Br2": "5 In (1 at 3.09 and 4 at 3.37 Å) and 1 Cs at 3.65 Å", "Br3": "6 In (1 at 3.07, 4 at 3.37 and 1 at 3.48 Å)"}, "lowest_mixture_of_other_formulas": [{"formula": "Cs3In2Br9", "space_group": "P6_3/mmc", "share_of_atoms": 0.467, "formation_energy_eV_per_atom": -1.537, "structure_is_from": "Alexandria"}, {"formula": "InBr", "space_group": "Cmcm", "share_of_atoms": 0.4, "formation_energy_eV_per_atom": -0.741, "structure_is_from": "the Materials Project"}, {"formula": "In", "share_of_atoms": 0.133}], "energy_above_that_mixture_meV_per_atom": 95}, "notes_on_the_results": {"notes": ["Through its 6 Br, In1 shares edges with 12 In, and corners with 5 In (In–Br–In 172 to 180°). Through its 6 Br, In2 shares edges with 8 In, and corners with 6 In (In–Br–In 172 to 180°). That count leaves out Cs.", "Another structure of this formula, one from Alexandria in space group C2/m, lies 11 meV per atom below the crystal. That structure has a formation energy of −0.930 eV per atom and 37.3 Å³ per atom, and is listed with 10 atoms in its primitive cell. On its own mesh of k-points, that structure's gap is 2.0 eV in r²SCAN+rVV10.", "No moments survive from a start with parallel spins.", "The band gap is indirect, from a point near k = (0.49, 0, 0.05) to a point near k = (0.45, 0, 0.94). At their nearest, the two edges' k-points lie 0.07 Å⁻¹ apart. The least direct gap lies at a point near k = (0.48, 0.01, 0.99). Here k is in the reciprocal axes of the conventional cell."], "on_the_method": {"known_error": "On compounds with a large volume per atom in our tests, it missed measured formation enthalpies by 0.06 eV per atom and volumes by 1.7% on average. Its competing phases and elements may have used any of our builds. Put on one zero, their energies agreed within 0.13 meV per atom in nine of ten, but about one magnetic run in fifty ended in another state."}}, "run_times": {"relaxation_and_ground_state": ["r²SCAN+rVV10 single point (10 atoms, 25 k-points, spin-polarised): 10 s on 4 vCPUs (Intel Xeon 6975P-C).", "r²SCAN+rVV10 relaxation (10 atoms, 25 k-points, 6 steps): 7 s on 16 vCPUs (AMD EPYC).", "r²SCAN+rVV10 relaxation (10 atoms, 128 k-points, 2 steps): 16 s on 4 vCPUs (Intel Xeon 6975P-C).", "r²SCAN+rVV10 single point with band energies, 5 runs (10 atoms, 25 k-points): from 8 s (bands at 31 k-points) to 18 s (bands at 17 k-points) on 4 vCPUs, summing to 54 s.", "Together these used 7.2 vCPU-minutes."]}}